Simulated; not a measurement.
{"fragment": "NH3", "formula": "H3N", "face": "Mo(111)", "about": "Part of a network of reactions for the thermal atomic layer deposition of Mo on itself. The slab was cut from the crystal at rev-vdW-DF2's lattice (a = 3.149 Å), and is 9.7 Å thick, with its lowest 50% of atoms held. In rev-vdW-DF2 its surface energy is 8% above that of the lowest face that was tried, (110). In rev-vdW-DF2's tests of this slab with Cl, CO and an adatom, a finer k-mesh than the energies' moved an energy of adsorption by up to 0.03 eV (1.5%), a wider cell (where the site was the same) by 0.010 eV (0.6%), and more held layers by 0.06 eV (3.7%), where the percentages are of those energies' mean size.", "method": "Plane-wave PAW DFT. rev-vdW-DF2 made the structures and vibrations, from starts that learned potentials proposed, and r²SCAN+rVV10, optB88-vdW and RPBE are single points on those structures. optB88-vdW is close kin to rev-vdW-DF2, so their agreement shows little, and RPBE has no dispersion, so it binds large fragments too weakly. A star marks what is adsorbed. Each fragment is alone in its cell on a clean face, where a film that grows is crowded and rough. Energies are electronic, with no zero-point energy unless they say so. The slab is Mo84, with its lowest 42 atoms held, in a cell of 1.20 nm² by 25 Å, with a dipole correction. Its k-mesh is 2×2 shifted for structures and 3×3 shifted for energies, which are extrapolated from a Gaussian smearing of 0.2 eV. Each energy had a search for lower electronic states. rev-vdW-DF2's also tested for a magnet, and the other methods have spin only where it found one. Free molecules and solids were relaxed in rev-vdW-DF2 too, in cells and meshes of their own, and each method has one cutoff for them and the slab. Atoms count as bonded within 1.22 times the sum of their covalent radii plus 0.1 Å, and hollows of different stacking aren't told apart. Wavenumbers are with the slab held still, so by the reduced mass the stretch of a bond to one of its atoms is too low, by up to about half where that atom is much the lighter.", "search": "The learned potential PET-MAD relaxed 32 starts, which were made by docking it at random sites. It then tried 16 changes to the lowest. Another learned potential relaxed 96 more starts. DFT relaxed 3 of the proposed structures.", "known_errors": ["Against 9 binding energies of H, O and small molecules on Ru, Rh and Ir, derived from measurements, the mean absolute error was 0.33 eV (29% of the mean size) in rev-vdW-DF2, 0.49 (43%) in r²SCAN+rVV10, 0.33 (29%) in optB88-vdW and 0.29 (25%) in RPBE. In rev-vdW-DF2, all of them were too strong. RPBE's error is mostly that of NH₃ and two alkanes, which it binds too weakly or not at all. In rev-vdW-DF2, 7 differences between them of over 0.2 eV (0.61 on average) were 25% off, and 100% had the right sign. So rev-vdW-DF2 missed our pass mark (0.2 eV and 25%, with differences under 50% off and 85% right in sign). Trends between faces are barely tested. No measured case had a halogen, a precursor or a large ligand, or was on Mo or a compound.", "A random 75 early fragments were searched again, about three times as hard and from another seed. In rev-vdW-DF2 that found a state over 0.1 eV lower (3% of a mean formation energy) in 6 of them, by at most 0.8 eV. The larger ones among them had had about 50 to 65 starts on PET-MAD, where later ones have 112."], "adsorption_energy_eV": {"reaction": "NH3(g) → NH3*", "rev-vdW-DF2": -1.09, "r²SCAN+rVV10": -1.2, "optB88-vdW": -1.09, "RPBE": -0.68, "range": "0.52 eV, 51% of their mean size (0.11 eV without RPBE)", "signs": "agree"}, "desorption": {"about": "Whole, by detailed balance with an ideal gas, assuming that every collision sticks with no barrier, on 15 sites a nm². It may react sooner. The adsorbate's atoms vibrate harmonically on a rigid slab, with imaginary modes and those under 50 cm⁻¹ raised to that, which understates the entropy of what is loosely bound.", "°C": [200, 300, 400], "rev-vdW-DF2_zero_point_change_on_adsorbing_eV": 0.09, "free_energy_of_adsorption_at_10_Pa_eV": {"rev-vdW-DF2": [0.0, 0.21, 0.42], "r²SCAN+rVV10": [-0.11, 0.1, 0.31], "optB88-vdW": [0.0, 0.21, 0.42], "RPBE": [0.41, 0.62, 0.83]}, "log10_rate_constant_per_s": {"rev-vdW-DF2": [4.3, 6.1, 7.3], "r²SCAN+rVV10": [3.1, 5.1, 6.5], "optB88-vdW": [4.3, 6.1, 7.3], "RPBE": [8.7, 9.7, 10.4], "range": [5.6, 4.6, 3.9], "range_without_RPBE": [1.2, 1.0, 0.8]}}, "in_rev-vdW-DF2": {"bonded": "N to 1 Mo", "bonds_to_the_slab_Å": {"N1–Mo(s)": [2.29]}, "own_bonds_Å": {"N1–H2": 1.02, "N1–H3": 1.02, "N1–H4": 1.03}, "bader_charge_e": 0.04, "bader_charges_e": {"N1": -1.09, "H2": 0.38, "H3": 0.38, "H4": 0.38}, "work_function_eV": {"clean": 4.27, "with_it": 3.64}, "d_band_centre_of_the_bonded_atoms_when_clean_eV": -0.09, "largest_move_of_a_slab_atom_Å": 0.07, "wavenumbers_cm-1": "57 63 141 308 507 518 1130 1568 1578 3299 3409 3438", "structure_Å": "N1 0.00 0.00 2.24; H2 0.14 -0.88 2.74; H3 0.43 0.76 2.77; H4 -1.01 0.18 2.17; Mo(s) 0.73 -0.09 0.07"}, "run_times": ["a search for a fragment's poses with the learned potential PET-MAD (88 atoms): 239 s on 16 vCPUs (Intel Xeon).", "relaxations with a learned potential, and not DFT (88 atoms): 9 s on one shared H100.", "rev-vdW-DF2 relaxation of a slab, 4 runs (84 to 88 atoms): 71 to 243 s each on 16 vCPUs (AMD EPYC, Intel Xeon).", "rev-vdW-DF2 single point on a slab, with a search for lower electronic states, 3 runs (84 to 88 atoms): 55 to 929 s each on 16 vCPUs (AMD EPYC, Intel Xeon).", "r²SCAN+rVV10 single point on a slab, with a search for lower electronic states, 2 runs (84 to 88 atoms): 183 to 275 s each on 16 vCPUs (AMD EPYC).", "optB88-vdW single point on a slab, with a search for lower electronic states, 2 runs (84 to 88 atoms): 81 to 134 s each on 16 vCPUs (Intel Xeon).", "RPBE single point on a slab, with a search for lower electronic states, 2 runs (84 to 88 atoms): 98 to 168 s each on 16 vCPUs (AMD EPYC, Intel Xeon).", "rev-vdW-DF2 force constants of an adsorbate by finite differences in the DFT code (88 atoms): 1,044 s on 16 vCPUs (Intel Xeon)."]}